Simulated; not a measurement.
{"formula": "Sr2NbMoO6", "space_group": "C2/m", "property": "relaxed structure and formation energy", "method": {"name": "r²SCAN+U (U = 2.7 eV on Mo)", "program": "dft", "known_error": "On oxides and halides with a U in our tests, it missed measured formation enthalpies by 0.03 eV per atom and volumes by 1% on average. Its competing phases and elements may have used any of our builds. Put on one zero, their energies agreed within 0.13 meV per atom in nine of ten, but about one magnetic run in fifty ended in another state."}, "notes": ["The hull is built from a list of measured and predicted phases of these elements, in the same method. Most of those were relaxed by a learned potential and then loosely by DFT, which in a few left the potential's cell as it was.", "The energies of the metals with a U, and of O₂, F₂ and Cl₂, each have a shift that is fitted to measured formation enthalpies.", "A label such as O1 counts that element's sites, in the structure's order.", "The formation energy is relative to fcc Sr (ferromagnetic in r²SCAN, unlike the real metal; the moments lower that metal by about 8 meV per Sr atom), bcc Nb, Mo's fitted energy and O₂'s fitted energy.", "A non-collinear magnetic order, of which none was calculated, may be lower.", "Its gap is called direct or indirect in the zone of the magnetic cell, which is twice as large as the crystal's primitive cell and folds its bands.", "The gap in r²SCAN+U may be too narrow, but a U on Mo or W can also open a gap in a crystal that is really a metal.", "r²SCAN+U can choose the wrong magnetic order, or give one to a crystal that really has none."], "caution": "Some of these results are doubtful; see the notes after them.", "values": {"formation_energy_eV_per_atom": -3.026, "energy_above_hull_meV_per_atom": 0, "band_gap_eV": 1.61, "gap_is_direct": false, "least_direct_gap_eV": 2.05, "density_g_per_cm3": 5.82, "volume_Å3_per_atom": 13.12, "magnetic_order": "antiferromagnetic", "kind_of_order_is_decided_in_this_method": true, "net_moment_μB_per_formula_unit": 0.0, "dimensions_of_bonding": 3, "is_polar": false, "nearest_neighbours_Å": {"Nb–O": 1.98, "Mo–O": 2.1, "Sr–O": 2.52}, "neighbours": {"Sr": "11 O at 2.52 to 3.08 Å [1 more O at 3.22 Å]", "Nb": "6 O (2 at 1.98 and 4 at 1.99 Å) [NbO₆ octahedron]", "Mo": "6 O at 2.10 Å [MoO₆ octahedron]", "O1": "1 Nb at 1.98 Å, 1 Mo at 2.10 Å (Nb–O–Mo 158°) and 3 Sr (1 at 2.52 and 2 at 2.88 Å)", "O2": "1 Nb at 1.99 Å, 1 Mo at 2.10 Å (Nb–O–Mo 164°) and 4 Sr (2 at 2.63 to 2.64 and 2 at 3.06 to 3.08 Å)"}, "shortest_distances_of_other_pairs_Å": {"Sr–Nb": 3.47, "Sr–Mo": 3.48, "Sr–Sr": 4.0}, "lowest_mixture_of_other_formulas": [{"formula": "Sr5Nb4O15", "space_group": "P-3c1", "share_of_atoms": 0.6, "formation_energy_eV_per_atom": -3.308, "structure_is_from": "the Materials Project"}, {"formula": "SrMoO3", "space_group": "P-1", "share_of_atoms": 0.375, "formation_energy_eV_per_atom": -2.637, "structure_is_from": "the Materials Project"}, {"formula": "Mo", "share_of_atoms": 0.025}], "energy_above_that_mixture_meV_per_atom": -53}, "structure": {"cell": {"a": 9.859, "b": 5.691, "c": 5.743, "beta": 125.45}, "sites": [["Sr", "4i", 0.25, 0, 0.7558], ["Nb", "2a", 0, 0, 0], ["Mo", "2d", 0, 0.5, 0.5], ["O", "4i", 0.2423, 0, 0.3087], ["O", "8j", 0.0356, 0.2443, 0.7937]], "relaxed_in": "r²SCAN+U (U = 2.7 eV on Mo)", "before_relaxation": {"source": "a calculated one, made by putting other elements into a structure from the Materials Project or the Crystallography Open Database and relaxing it with the learned potential PET-OMat", "space_group": "C2/m", "cell": {"a": 9.982, "b": 5.78, "c": 5.807, "beta": 125.4}, "sites": [["Sr", "4i", 0.2496, 0, 0.7579], ["Nb", "2a", 0, 0, 0], ["Mo", "2d", 0, 0.5, 0.5], ["O", "4i", 0.2422, 0, 0.3155], ["O", "8j", 0.0398, 0.2442, 0.7982]]}}, "notes_on_the_results": {"notes": ["DFT reaches this structure both by itself and after a learned potential has taken the relaxation's first steps. Its relaxation looked for no distortion of lower symmetry, except any that an order of spins or orbitals brings. A separate calculation of its harmonic phonons, in the same method, gave an imaginary mode. That may mean that the crystal would distort at 0 K, but in a metal or a magnet it can also be only an error of that calculation. These values are for the structure as given.", "Through its 11 O, Sr shares faces with 4 Sr, 3 Nb and 3 Mo, edges with 2 Sr, 1 Nb and 1 Mo, and corners with 10 Sr. Through its 6 O, Nb shares faces with 6 Sr, edges with 2 Sr, and corners with 6 Mo. Through its 6 O, Mo shares faces with 6 Sr, edges with 2 Sr, and corners with 6 Nb.", "Another structure of this formula, one from Alexandria in space group P2_1/c, lies 2 meV per atom below the crystal, which counts as a tie, and has nearly the same volume.", "The lowest calculated mixture of competing phases rests on the fitted energy of Mo, with which that metal's compounds are usually off by 0.1 eV for each of its atoms, and seldom by over 0.3. Alloys and other metal-rich compounds of Mo are left out in r²SCAN+U, and one of them might lower the mixture.", "In its magnetic order, a distortion shifts atoms by up to 0.04 Å, which is averaged out in the structure that is given.", "Occupations of the d shells' natural orbitals, out of 1 for each spin, with U = 2.7 eV on Mo: Mo, majority 0.97, 0.96 × 2, 0.30 × 2 and minority 0.26 × 2, 0.13 × 2, 0.12."]}, "run_times": {"relaxation_and_ground_state": ["The learned potential PET-MAD, first guess at the structure, which DFT may not use (10 atoms): 14 s on 4 vCPUs (AMD EPYC).", "r²SCAN+U single point, 9 runs: from 6 s (10 atoms, 4×4×4 k-mesh, light settings) to 17 s (20 atoms, 36 k-points, spin-polarised, light settings) on 4 vCPUs (AMD EPYC), summing to 1.8 min.", "r²SCAN+U single point, 5 runs (spin-polarised): from 6 s (20 atoms, 32 k-points, light settings) to 22 s (20 atoms, 150 k-points) on 16 vCPUs (AMD EPYC), summing to 59 s.", "r²SCAN+U search for the lowest filling of the orbitals (10 atoms, 3×3×3 k-mesh, spin-polarised, light settings): 5 s on 4 vCPUs (AMD EPYC).", "r²SCAN+U relaxation, 2 runs (spin-polarised): 15 s (20 atoms, 36 k-points, 5 steps) and 17 s (10 atoms, 5×5×5 k-mesh, 7 steps) on 16 vCPUs (AMD EPYC).", "r²SCAN+U relaxation (10 atoms, 48 k-points, spin-polarised, 5 steps): 12 s on 4 vCPUs (AMD EPYC).", "r²SCAN+U single point with band energies, 2 runs (20 atoms, 150 k-points, spin-polarised): 21 s (bands at 131 k-points) and 25 s (bands at 45 k-points) on 16 vCPUs (AMD EPYC).", "Together these used 46 vCPU-minutes."]}}